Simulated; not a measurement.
{"formula": "InCl3", "space_group": "C2/m", "property": "relaxed structure and ground state", "method": {"name": "revPBE+D3", "program": "dft", "in_general": "The crystal is relaxed with density functional theory in a plane-wave PAW code, using revPBE+D3, with spin. That is revPBE, a GGA functional, with the D3(BJ) correction for dispersion forces. DFT starts from a learned potential's guess (PET-MAD or PET-OMat) where that lies near the starting structure, and from the starting structure too where the guess goes far. A few collinear magnetic orders are tried wherever a moment survives, and the relaxation keeps the starting symmetry unless such an order lowers it. All this is at 0 K, for perfectly ordered crystals, without zero-point energy, spin–orbit coupling or a Hubbard U."}, "values": {"volume_Å3_per_atom": 26.53, "density_g_per_cm3": 3.46, "formation_energy_eV_per_atom": -1.253, "band_gap_eV": 3.45, "least_direct_gap_eV": 3.52, "magnetic_order": "none"}, "structure": {"cell": {"a": 6.439, "b": 11.142, "c": 6.283, "beta": 109.63}, "sites": [["In", "4g", 0, 0.1664, 0], ["Cl", "4i", 0.2308, 0, 0.2475], ["Cl", "8j", 0.2466, 0.1736, 0.7563]], "relaxed_in": "revPBE+D3", "starting_structure": "a calculated one from the Materials Cloud three-dimensional crystals database, as copied in the data set Massive Atomic Diversity", "before_relaxation": {"space_group": "C2/m", "cell": {"a": 6.454, "b": 11.174, "c": 6.597, "beta": 108.52}, "sites": [["In", "4g", 0, 0.1666, 0], ["Cl", "4i", 0.2167, 0, 0.2319], ["Cl", "8j", 0.2466, 0.1786, 0.7694]]}}, "notes_on_the_results": {"notes": ["Relaxed InCl₃: space group C2/m, 8 atoms in the primitive cell, 26.53 Å³ per atom, 3.46 g/cm³", "Neighbours: In has 6 Cl at 2.55 Å [InCl₆ octahedron]. Cl1 has 2 In at 2.55 Å (93° apart). Cl2 has 2 In at 2.55 Å (94° apart). The shortest In–In distance is 3.71 Å.", "The strongest bonds, judged by their lengths, form layers, and the shortest contact between those is Cl–Cl at 3.66 Å.", "Formation energy: −1.253 eV per atom, from fcc In (space group Fm-3m, not its usual form) and Cl₂ molecules.", "Magnetism: no moments survive from a start with parallel spins.", "Band gap (revPBE+D3): 3.45 eV, indirect, from the zone-boundary point k = (0, 1, 0) to Γ. The least direct gap is 3.52 eV, at Γ. Here k is in the reciprocal axes of the conventional cell."]}, "run_times": {"this_calculation": ["revPBE+D3 single point (8 atoms, 36 k-points, spin-polarised): 7 s on 4 vCPUs (Intel Xeon).", "revPBE+D3 relaxation (8 atoms, 36 k-points, 6 steps): 7 s on 4 vCPUs (Intel Xeon).", "revPBE+D3 relaxation (8 atoms, 192 k-points, 2 steps): 4 s on 16 vCPUs (AMD EPYC).", "revPBE+D3 single point with band energies, 2 runs (8 atoms, 40 k-points): 8 s (bands at 20 k-points) and 10 s (bands at 118 k-points) on 4 vCPUs (Intel Xeon).", "s-dftd3, D3 dispersion energies at several volumes (8 atoms): 2 s on 4 vCPUs (Intel Xeon).", "Together these used 3.3 vCPU-minutes."]}}